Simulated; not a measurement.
{"step": "MoO(OH)Br2* → MoO2Br2* + H*", "face": "β-Mo₂N(001)", "about": "Part of a network of reactions for the thermal atomic layer deposition of Mo2N on itself. The slab was cut from the crystal at rev-vdW-DF2's lattice (a = 4.244, c = 7.987 Å), and is 10.3 Å thick, with its lowest 67% of atoms held and Mo and N outermost. In rev-vdW-DF2 it had the lowest surface energy of 12 endings with the film's own formula, of 8 low-index faces that aren't polar, each in its smallest cell. In rev-vdW-DF2's tests of this slab with Cl, CO and an adatom, a finer k-mesh than the energies' moved an energy of adsorption by up to 0.03 eV (1.3%), a wider cell (where the site was the same) by 0.01 eV (0.4%), and more held layers by 0.01 eV (0.6%), where the percentages are of those energies' mean size. In rev-vdW-DF2 3.5% of the bulk crystal's phonon modes are imaginary, down to 125i cm⁻¹, so it may distort, though this slab didn't. By that functional's static energies this ending would take up more N wherever the film is stable, so a lone fragment here binds to a face that would probably be partly covered. Vibrations are taken on a rigid slab, so by the reduced mass the stretch of a bond to one of its N, other than H's, can be a quarter or more too low. The film is taken to be this form of the crystal, though it may grow in another, or be amorphous.", "method": "Plane-wave PAW DFT in our DFT code. rev-vdW-DF2 made the structures and vibrations, from starts that learned potentials proposed, and r²SCAN+rVV10, optB88-vdW and RPBE are single points on those structures. optB88-vdW is close kin to rev-vdW-DF2, so their agreement shows little, and RPBE has no dispersion, so it binds large fragments too weakly. A star marks what is adsorbed. Each fragment is alone in its cell on a clean face, where a film that grows is crowded and rough. Energies are electronic, with no zero-point energy unless they say so. The slab is Mo72N36, with its lowest 72 atoms held, in a cell of 1.08 nm² by 25 Å, with a dipole correction. Its k-mesh is 2×2 shifted for structures and 3×3 shifted for energies, which are extrapolated from a Gaussian smearing of 0.2 eV. Each energy had a search for lower electronic states. rev-vdW-DF2's also tested for a magnet, and the other methods have spin only where it found one. Wavenumbers are with the slab held still, so by the reduced mass the stretch of a bond to one of its atoms is too low, by up to about half where that atom is much the lighter. Reactants and products are each at their lowest found, and apart, from runs that aren't among those timed here. For a metal complex that any cycle doses, a whole silane, H2, O2, O3 and N2O, that is only among the forms in which it lands from the gas. Atoms count as bonded within 1.22 times the sum of their covalent radii plus 0.1 Å, and hollows of different stacking aren't told apart.", "search": "The learned potential PET-MAD began 18 scans and 40 guesses with the bonds half made, and refined the lowest, which it also tried at 24 other places. Another learned potential climbed from 32 copies of the lowest tops. DFT tried 2 of the lowest paths, and a lower one may exist. Moves between sites and conformers are taken to be faster than the step. One calculator jumped between all these structures, which is the likely cause of any warning on its trajectory's energy.", "known_errors": ["Against 15 barriers of small molecules on Ru, Rh, Ir and NiAl, derived from measurements (three are those of functionals that match molecular beams, one of them RPBE), the mean absolute error was 0.41 eV (46% of the mean size) in rev-vdW-DF2, 0.50 (55%) in r²SCAN+rVV10, 0.35 (39%) in optB88-vdW and 0.16 (18%) in RPBE. On average rev-vdW-DF2 put the 7 from the gas 0.56 eV (77%) too low, the 5 splittings on the surface 0.29 eV (31%) too low and the 3 recombinations 0.28 eV (22%) too high. In rev-vdW-DF2, 29 differences between them of over 0.2 eV (0.87 on average) were 58% off, and 86% had the right sign. So rev-vdW-DF2 missed our pass mark (0.2 eV and 25%, with differences under 50% off and 85% right in sign). RPBE met it. Trends between faces are barely tested. No measured case had a halogen, a precursor or a large ligand, or was on Mo or a silicide.", "In all 26 whole reactions that were checked against tabulated enthalpies (of metal halides, carbonyls and RuO₄), all four methods put the way from the gaseous precursor to the film too far uphill, by a mean 1.6 to 1.9 eV a molecule (47% to 57% of the mean size). Their spread doesn't show this error, and how it's shared among the steps is unknown.", "A random 162 steps were searched again on PET-MAD alone, about three times as hard and from another seed. In rev-vdW-DF2 its top was over 0.1 eV lower (about 14% of a typical barrier) in 24, and that much higher in 11. Only 10 of the lower ones were converged saddles that lead to the products, and those were at most 0.5 eV lower.", "As a test of the program alone, VASP made r²SCAN+rVV10 single points on the same structures for 1099 steps of smaller fragments without spin. Its barriers differed from our DFT code's by a mean 0.004 eV (0.6% of their mean size), and by at most 0.03."], "outcome": "The top is a saddle that was converged on DFT's forces, with a negative curvature along its mode. DFT relaxations from its two sides gave the structures before and after it. Those could stop at 0.05 eV/Å, so either may be a shelf and no true minimum.", "top_above_the_reactants_eV": {"rev-vdW-DF2": 0.91, "r²SCAN+rVV10": 0.94, "optB88-vdW": 0.95, "RPBE": 0.94, "range": "0.04 eV, 4% of their mean size (0.04 eV without RPBE)"}, "reaction_energy_eV": {"rev-vdW-DF2": -0.79, "r²SCAN+rVV10": -0.79, "optB88-vdW": -0.75, "RPBE": -0.75, "range": "0.04 eV, 5% of their mean size (0.04 eV without RPBE)", "signs": "agree"}, "rates": {"about": "By transition-state theory, at kT/h over the highest in free energy of the top and the two sides, with no tunnelling, diffusion or count of equivalent paths. Where two fragments meet, a constant is per site, and is to be multiplied by both coverages. The adsorbate's atoms vibrate harmonically on a rigid slab, with imaginary modes and those under 50 cm⁻¹ raised to that, which understates the entropy of what is loosely bound.", "°C": [200, 300, 400], "forward": {"rev-vdW-DF2_zero_point_change_to_the_top_eV": -0.14, "rev-vdW-DF2_prefactor_over_the_top_at_300_°C_per_s": "3.7e+12", "log10_rate_constant_per_s": {"rev-vdW-DF2": [4.4, 5.8, 6.8], "r²SCAN+rVV10": [4.0, 5.5, 6.6], "optB88-vdW": [3.8, 5.4, 6.5], "RPBE": [4.0, 5.5, 6.6], "range": [0.6, 0.4, 0.3], "range_without_RPBE": [0.6, 0.4, 0.3]}}, "backward": {"rev-vdW-DF2_zero_point_change_to_the_top_eV": 0.02, "rev-vdW-DF2_prefactor_over_the_top_at_300_°C_per_s": "6.4e+12", "log10_rate_constant_per_s": {"rev-vdW-DF2": [-5.6, -2.4, -0.1], "r²SCAN+rVV10": [-5.9, -2.6, -0.3], "optB88-vdW": [-5.7, -2.4, -0.2], "RPBE": [-5.5, -2.3, 0.0], "range": [0.4, 0.3, 0.3], "range_without_RPBE": [0.3, 0.2, 0.2]}}}, "in_rev-vdW-DF2": {"apart": {"MoO(OH)Br2*": "Mo to 4 Mo; Br to 1 Mo (×2); O to 1 Mo (×2)", "MoO2Br2*": "Mo to 4 Mo; Br to 1 Mo (×2); O to 1 Mo (×2)", "H*": "H to 4 Mo"}, "along_the_path": {"before": {"eV_against_the_top_on_the_structures_mesh": -0.91, "parting_O4–H5_Å": 0.98, "bonded": "Mo to 4 Mo; Br to 1 Mo (×2); O to 1 Mo (×2)"}, "top": {"eV_against_the_top_on_the_structures_mesh": 0.0, "parting_O4–H5_Å": 1.31, "bonded": "Mo to 4 Mo; Br to 1 Mo (×2); O to 1 Mo (×2); H to 1 Mo and 1 N"}, "after": {"eV_against_the_top_on_the_structures_mesh": -0.65, "parting_O4–H5_Å": 2.3, "bonded": "Mo to 4 Mo; Br to 1 Mo (×2); O to 1 Mo (×2); H to 1 N"}}, "at_the_top": {"bonds_to_the_slab_Å": {"Mo1–Mo(s)": [2.75, 2.84, 2.85, 2.95], "Br2–Mo(s)": [2.62], "Br3–Mo(s)": [2.64], "O4–Mo(s)": [2.1], "H5–N(s)": [1.27], "H5–Mo(s)": [2.12], "O6–Mo(s)": [1.99]}, "own_bonds_Å": {"Mo1–Br2": 2.64, "Mo1–Br3": 2.71, "Mo1–O4": 1.92, "Mo1–O6": 1.84}, "bader_charge_e": -1.14, "bader_charges_e": {"Mo1": 1.34, "Br2": -0.49, "Br3": -0.52, "O4": -1.04, "H5": 0.51, "O6": -0.94}, "work_function_eV": {"clean": 4.15, "with_it": 4.58}, "d_band_centre_of_the_bonded_atoms_when_clean_eV": -0.3, "largest_move_of_a_slab_atom_Å": 0.15, "wavenumbers_cm-1": "1422i 61 73 90 106 131 136 167 176 226 260 321 435 465 641 685 1007 1356", "structure_Å": "Mo1 0.00 0.00 1.72; Br2 1.83 1.81 2.33; Br3 -1.69 2.01 2.38; O4 -1.58 -1.08 1.75; H5 -2.54 -0.40 1.16; O6 1.30 -1.29 1.83; Mo(s) -1.40 -1.41 -0.32; Mo(s) 1.55 1.54 -0.26; Mo(s) -1.36 1.58 -0.20; Mo(s) 1.48 -1.38 -0.15; N(s) -3.05 0.07 0.10"}}, "run_times": ["a search for a fragment's poses with the learned potential PET-MAD (114 atoms): 1,074 s on 16 vCPUs (AMD EPYC).", "a search for a step's saddles with the learned potential PET-MAD (114 atoms): 1,510 s on 16 vCPUs (AMD EPYC).", "rev-vdW-DF2 search for a saddle and its ends in our DFT code, with the learned potential PET-MAD choosing the steps (114 atoms): 1,028 s on 16 vCPUs (AMD EPYC).", "rev-vdW-DF2 relaxation of a slab in our DFT code (108 atoms): 56 s on 16 vCPUs (AMD EPYC).", "rev-vdW-DF2 single point on a slab in our DFT code, with a search for lower electronic states, 3 runs (108 to 114 atoms): 35 to 562 s each on 16 vCPUs (AMD EPYC, Intel Xeon).", "r²SCAN+rVV10 single point on a slab in our DFT code, with a search for lower electronic states, 2 runs (108 to 114 atoms): 245 to 332 s each on 16 vCPUs (AMD EPYC, Intel Xeon).", "optB88-vdW single point on a slab in our DFT code, with a search for lower electronic states, 2 runs (108 to 114 atoms): 168 to 247 s each on 16 vCPUs (Intel Xeon).", "RPBE single point on a slab in our DFT code, with a search for lower electronic states, 2 runs (108 to 114 atoms): 69 to 180 s each on 16 vCPUs (AMD EPYC, Intel Xeon).", "searches for saddles and their ends with a learned potential, and not DFT (114 atoms): 17 s on one shared H100.", "rev-vdW-DF2 force constants of an adsorbate by finite differences in our DFT code (114 atoms): 1,335 s on 16 vCPUs (Intel Xeon)."]}